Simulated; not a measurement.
{"property": "hyperfine couplings of a paramagnetic defect, as ESR and ENDOR would see them", "host": "monoclinic ZrO₂", "formula": "ZrO2", "defect": "Y on a site of Zr", "symbol": "Y_Zr", "charge": 0, "spin_S": "1/2", "method": "Every coupling is calculated by DFT, and not measured, in the plane-wave PAW program VASP 6.6.1 (a patched build), with the tensors as in Szász, Hornos, Marsman and Gali (Phys. Rev. B 88, 075202). Each is under its method's name: the screened hybrid HSE06; DD-PBE0, an unscreened hybrid with a share of 1/ε∞ = 0.206 of exact exchange (with ε∞ from r²SCAN in our DFT code); the meta-GGA r²SCAN; or the GGA PBEsol. With less exact exchange a trapped carrier tends to spread further. The cell has 144 sites, on r²SCAN's lattice from our DFT code, with the Γ point alone, a cutoff of 400 eV and the PAW files O, Y_sv and Zr_sv_GW. The starting structure and the spin came from an earlier search over sites, shapes and spins, in r²SCAN and HSE06 in our DFT code. HSE06 relaxed it at that spin, aiming at forces under 0.05 eV/Å. Each method was then made self-consistent at that one structure and spin, from HSE06's orbitals. The contact term includes VASP's perturbative term for the core's polarisation at O, which VASP finds with a GGA's potential in every method. It leaves out the frozen core's polarisation at Y and Zr. The calculation is scalar-relativistic, with no spin–orbit coupling, and so has no g shift and no orbital term. It has no vibrations either. Nuclear spins, moments and abundances are from EasySpin's table, after Stone (IAEA INDC(NDS)-0658 and 0650).", "lab_check": "For nuclei other than transition-metal guests' own, the method passed its check against 73 measured couplings of 45 centres: HSE06's median error in a coupling's size was 7%, with 65 within 30%. DD-PBE0's was 7%, r²SCAN's 10% and PBEsol's 19%. HSE06's median error in 16 measured quadrupole couplings' sizes was 8%, and 58 of 71 centres had the point group of their source's model. Signs weren't checked, and many of the measured values were read from abstracts or from others' tables. Another 8 measured centres have no finished calculation.", "known_error": "In tests in HSE06 on a few centres, the largest coupling of the atom with the most spin changed by up to 7% in a cell twice as large (5 centres, in SiC, AlN, Si₃N₄ and HfO₂), by up to 3% with a higher cutoff and finer grids (9 centres), and by under 1% when relaxed further (10). In the first two of those tests, weaker couplings changed by up to 11% and 6%. All of those were at the Γ point. For five more centres in smaller cells of InGaZnO₄, In₂O₃ and ZnO, three of them at a mean-value point, the higher cutoff and finer grids changed none by over 4%. In narrower gaps the spin reaches further, and the errors are larger: for Se⁺ in Si, in PBEsol, 512 sites on a mesh changed the nearest Si's coupling by about 20%, and a weaker one by over a factor of two. Each PAW file was tested on a few small radicals or free ions, against all-electron X2C in PySCF in the same functional, with the coupling's operator by our own code. Each isotope below has VASP's error in a for the worst test with s-like spin, and for the worst with pure p or d spin, whose a comes from polarisation alone, where there was such a test. Those errors are percentages of the all-electron HSE06 value, and a positive one lies on the side away from zero. With p or d spin, much of r²SCAN's and PBEsol's difference from HSE06 in a is this error in the core's treatment, so b and the atoms' spins compare the functionals more fairly. The field gradients weren't tested in that way. Quadrupole couplings of B, Zn, Ga, Ge and In may be somewhat off. Searching 61 defects again, with three times the random moves, found a lower state at 7 of their 183 stable charges (4%).", "definitions": "Couplings are for H = S·A·I, with the state's whole spin S, and include the sign of the isotope's magnetic moment. The isotropic part a is the contact term. The axial part b is half of the dipolar principal value of largest size, so an axial tensor has a + 2b along its axis and a − b across it. At g = 2, 28.0 MHz splits a line by 1 mT. Vzz is the electric field gradient's principal value of largest size, and η is |Vxx − Vyy|/|Vzz|. In the methods other than HSE06, b and Vzz are from the principal values whose axes lie nearest to HSE06's. An atom's spin is the net spin, in electrons, of all the space that is nearer to it than to any other atom, so a vacancy's is shared among its neighbours. The parts by angular momentum are those within its PAW sphere, which misses much of a diffuse orbital and can take in some of a neighbour's. Places are in Å from the defect's middle. They and the axes are in the Cartesian frame of the primitive cell below. A small v is a vacancy.", "notes": ["The search met a lower state, at this charge or another, in which the host had rearranged further or another defect had formed. That state wasn't taken as a start.", "A small a of Zr is rough, and wasn't used in finding the point group. The couplings were calculated with VASP's fine grid doubled. "], "structure_in_HSE06": {"in_words": "One Y lies on a 7-fold site of Zr, with 7 O at 2.17 to 2.37 Å.", "atoms_as_element_x_y_z_spin": ["Y 0.00 0.00 0.00 -0.01", "O 1.22 1.66 -0.68 0.03", "O 1.84 -1.11 0.43 0.00", "O -0.75 -1.51 -1.44 0.00", "O -1.58 1.25 1.13 0.01", "O -1.16 -1.54 1.30 0.00", "O -1.18 1.15 -1.65 0.00", "O 0.87 0.80 2.05 0.83"]}, "spin_on_all_atoms_by_element": {"HSE06": {"O": 1.04, "Y": -0.01, "Zr": -0.04}, "DD-PBE0": {"O": 1.04, "Y": -0.01, "Zr": -0.04}, "r²SCAN": {"O": 1.05, "Y": -0.01, "Zr": -0.05}, "PBEsol": {"O": 1.05, "Y": -0.01, "Zr": -0.05}}, "isotopes": {"⁸⁹Y": {"I": "1/2", "γ/2π_MHz/T": -2.095, "natural_abundance_percent": 100.0, "tests_on_radicals": {"with pure d spin": "none", "with s-like spin": {"all_electron_a_in_HSE06_MHz": -782, "VASP's_error_percent": {"HSE06": 3, "r²SCAN": 4, "PBEsol": 3}}, "VASP's_error_in_b_in_HSE06_percent": 8}}, "¹⁷O": {"I": "5/2", "γ/2π_MHz/T": -5.774, "Q_barn": -0.0256, "natural_abundance_percent": 0.038, "tests_on_radicals": {"with s-like spin": {"all_electron_a_in_HSE06_MHz": -275, "VASP's_error_percent": {"HSE06": 3, "r²SCAN": 15, "PBEsol": 6}}, "with pure p spin": {"all_electron_a_in_HSE06_MHz": -58.8, "VASP's_error_percent": {"HSE06": 5, "r²SCAN": 69, "PBEsol": 19}}, "VASP's_error_in_b_in_HSE06_percent": 2}}, "⁹¹Zr": {"I": "5/2", "γ/2π_MHz/T": -3.975, "Q_barn": -0.176, "natural_abundance_percent": 11.22, "tests_on_radicals": {"with pure d spin": {"all_electron_a_in_HSE06_MHz": 241, "VASP's_error_percent": {"HSE06": 16, "r²SCAN": 58}}, "with s-like spin": {"all_electron_a_in_HSE06_MHz": -255, "VASP's_error_percent": {"HSE06": -12, "r²SCAN": -9, "PBEsol": -10}}, "VASP's_error_in_b_in_HSE06_percent": 0}}}, "about_the_shells": "No symmetry was imposed on the runs. The approximate point group has those of the crystal's operations that keep the nearby atoms within 0.07 Å (0.2 Å in a flexible network, if its bonds match), and the main spins and their couplings within 15%, in HSE06 or on a mesh if one was run. Spins and tensors are averaged over it, since the supercell and its k-point often have less symmetry than the defect. Where they split like nuclei by more than that, the group found is too low. A shell is the nuclei of one element that lie about as far from the defect's middle and whose principal values match within about 5% of the largest, by symmetry or by chance. Its values are their mean, and its place, neighbours and axis are those of one of them. Only the defect's own atoms, those with the most spin and the most strongly coupled are given, and none that lies nearly as close to the defect's image in the next cell. The values are for one frozen structure, whose spin can be gathered on fewer atoms than ESR finds. A real centre that hops or tunnels between like distortions shows their average, and one on another of the host's sites may differ.", "approximate_point_group": "C1", "shells": [{"nucleus": "⁸⁹Y", "count": 1, "role": "the defect's own", "place_Å": "0.00 0.00 0.00", "from_the_nearest_atom_with_the_most_spin_Å": 2.37, "neighbours": "7 O at 2.17 to 2.37 Å", "spin_on_each_atom": {"HSE06": -0.005, "DD-PBE0": -0.005, "r²SCAN": -0.006, "PBEsol": -0.005}, "spin_in_its_sphere_in_HSE06": {"s": -0.001, "p": -0.003, "d": -0.007}, "isotropic_a_MHz": {"HSE06": 3.31, "DD-PBE0": 3.16, "r²SCAN": 3.35, "PBEsol": 2.57}, "axial_b_MHz": {"HSE06": 0.12, "DD-PBE0": 0.11, "r²SCAN": 0.11, "PBEsol": 0.05}, "principal_values_in_HSE06_MHz": [3.55, 3.25, 3.15], "axis_of_b_in_HSE06": "0.45 0.84 0.29"}, {"nucleus": "¹⁷O", "count": 1, "role": "the one with the most spin in HSE06", "place_Å": "0.87 0.80 2.05", "neighbours": "2 Zr at 2.17 to 2.19 Å and 1 Y at 2.37 Å", "spin_on_each_atom": {"HSE06": 0.825, "DD-PBE0": 0.793, "r²SCAN": 0.682, "PBEsol": 0.488}, "spin_in_its_sphere_in_HSE06": {"s": 0.011, "p": 0.654}, "isotropic_a_MHz": {"HSE06": -42.9, "DD-PBE0": -38.9, "r²SCAN": -78.6, "PBEsol": -16.8}, "core's_part_of_a_in_HSE06_MHz": 103, "axial_b_MHz": {"HSE06": -121, "DD-PBE0": -117, "r²SCAN": -102, "PBEsol": -70.6}, "principal_values_in_HSE06_MHz": [-285, 78.6, 77.9], "axis_of_b_in_HSE06": "0.53 0.74 -0.42", "quadrupole_coupling_eQVzz/h_MHz": {"HSE06": -14.8, "DD-PBE0": -14.2, "r²SCAN": -12.1, "PBEsol": -8.08}, "η_in_HSE06": 0.26}, {"nucleus": "¹⁷O", "count": 1, "place_Å": "1.27 3.30 2.93", "from_the_nearest_atom_with_the_most_spin_Å": 2.68, "neighbours": "3 Zr at 2.06 to 2.18 Å", "spin_on_each_atom": {"HSE06": 0.061, "DD-PBE0": 0.069, "r²SCAN": 0.084, "PBEsol": 0.09}, "spin_in_its_sphere_in_HSE06": {"s": 0.002, "p": 0.055}, "isotropic_a_MHz": {"HSE06": -9.88, "DD-PBE0": -9.68, "r²SCAN": -14.1, "PBEsol": -6.68}, "core's_part_of_a_in_HSE06_MHz": 8.89, "axial_b_MHz": {"HSE06": -10.5, "DD-PBE0": -11.8, "r²SCAN": -13.8, "PBEsol": -13.8}, "principal_values_in_HSE06_MHz": [-30.9, 0.72, 0.56], "axis_of_b_in_HSE06": "-0.21 0.82 0.53", "quadrupole_coupling_eQVzz/h_MHz": {"HSE06": 0.91, "DD-PBE0": 0.98, "r²SCAN": 1.11, "PBEsol": 1.09}, "η_in_HSE06": 0.97}, {"nucleus": "¹⁷O", "count": 1, "place_Å": "1.25 -1.78 3.00", "from_the_nearest_atom_with_the_most_spin_Å": 2.77, "neighbours": "3 Zr at 2.05 to 2.17 Å", "spin_on_each_atom": {"HSE06": 0.056, "DD-PBE0": 0.063, "r²SCAN": 0.077, "PBEsol": 0.085}, "spin_in_its_sphere_in_HSE06": {"s": 0.002, "p": 0.051}, "isotropic_a_MHz": {"HSE06": -9.9, "DD-PBE0": -9.53, "r²SCAN": -13.5, "PBEsol": -6.05}, "core's_part_of_a_in_HSE06_MHz": 8.26, "axial_b_MHz": {"HSE06": -9.79, "DD-PBE0": -10.8, "r²SCAN": -12.8, "PBEsol": -13.1}, "principal_values_in_HSE06_MHz": [-29.5, -0.31, 0.07], "axis_of_b_in_HSE06": "-0.43 0.90 -0.03", "quadrupole_coupling_eQVzz/h_MHz": {"HSE06": -1.35, "DD-PBE0": -1.42, "r²SCAN": -1.56, "PBEsol": -1.45}, "η_in_HSE06": 0.72}, {"nucleus": "¹⁷O", "count": 1, "place_Å": "1.22 1.66 -0.68", "from_the_nearest_atom_with_the_most_spin_Å": 2.89, "neighbours": "2 Zr at 2.00 to 2.12 Å and 1 Y at 2.17 Å", "spin_on_each_atom": {"HSE06": 0.029, "DD-PBE0": 0.033, "r²SCAN": 0.047, "PBEsol": 0.058}, "spin_in_its_sphere_in_HSE06": {"s": 0.001, "p": 0.027}, "isotropic_a_MHz": {"HSE06": -5.75, "DD-PBE0": -5.6, "r²SCAN": -8.47, "PBEsol": -4.39}, "core's_part_of_a_in_HSE06_MHz": 4.33, "axial_b_MHz": {"HSE06": -5.27, "DD-PBE0": -5.87, "r²SCAN": -7.98, "PBEsol": -8.97}, "principal_values_in_HSE06_MHz": [-16.3, -0.63, -0.33], "axis_of_b_in_HSE06": "-0.22 0.05 0.97", "quadrupole_coupling_eQVzz/h_MHz": {"HSE06": -0.93, "DD-PBE0": -0.96, "r²SCAN": -1.12, "PBEsol": -1.13}, "η_in_HSE06": 0.33}, {"nucleus": "⁹¹Zr", "count": 1, "place_Å": "2.63 -0.45 2.26", "from_the_nearest_atom_with_the_most_spin_Å": 2.17, "neighbours": "7 O at 2.05 to 2.25 Å", "spin_on_each_atom": {"HSE06": -0.015, "DD-PBE0": -0.015, "r²SCAN": -0.015, "PBEsol": -0.011}, "spin_in_its_sphere_in_HSE06": {"s": -0.003, "p": -0.001, "d": -0.011}, "isotropic_a_MHz": {"HSE06": 10.9, "DD-PBE0": 10.8, "r²SCAN": 8.12, "PBEsol": 7.11}, "axial_b_MHz": {"HSE06": 0.59, "DD-PBE0": 0.54, "r²SCAN": 0.5, "PBEsol": 0.31}, "principal_values_in_HSE06_MHz": [12.1, 10.8, 9.86], "axis_of_b_in_HSE06": "0.82 -0.56 -0.12", "quadrupole_coupling_eQVzz/h_MHz": {"HSE06": 17.5, "DD-PBE0": 17.1, "r²SCAN": 15.2, "PBEsol": 13.3}, "η_in_HSE06": 0.57}, {"nucleus": "¹⁷O", "count": 1, "place_Å": "0.31 1.57 4.57", "from_the_nearest_atom_with_the_most_spin_Å": 2.7, "neighbours": "3 Zr at 2.05 to 2.16 Å", "spin_on_each_atom": {"HSE06": 0.023, "DD-PBE0": 0.028, "r²SCAN": 0.043, "PBEsol": 0.057}, "spin_in_its_sphere_in_HSE06": {"s": 0.001, "p": 0.022}, "isotropic_a_MHz": {"HSE06": -2.61, "DD-PBE0": -2.58, "r²SCAN": -5.4, "PBEsol": -2.4}, "core's_part_of_a_in_HSE06_MHz": 3.62, "axial_b_MHz": {"HSE06": -4.44, "DD-PBE0": -5.09, "r²SCAN": -7.28, "PBEsol": -8.97}, "principal_values_in_HSE06_MHz": [-11.5, 2.03, 1.63], "axis_of_b_in_HSE06": "-0.30 0.65 0.70", "quadrupole_coupling_eQVzz/h_MHz": {"HSE06": -0.49, "DD-PBE0": -0.48, "r²SCAN": -0.65, "PBEsol": 0.01}, "η_in_HSE06": 0.87}, {"nucleus": "⁹¹Zr", "count": 1, "place_Å": "-0.54 2.33 2.73", "from_the_nearest_atom_with_the_most_spin_Å": 2.19, "neighbours": "7 O at 2.06 to 2.19 Å", "spin_on_each_atom": {"HSE06": -0.014, "DD-PBE0": -0.014, "r²SCAN": -0.016, "PBEsol": -0.012}, "spin_in_its_sphere_in_HSE06": {"s": -0.003, "p": -0.001, "d": -0.011}, "isotropic_a_MHz": {"HSE06": 10.0, "DD-PBE0": 9.4, "r²SCAN": 9.03, "PBEsol": 6.72}, "axial_b_MHz": {"HSE06": 0.56, "DD-PBE0": 0.51, "r²SCAN": 0.42, "PBEsol": 0.25}, "principal_values_in_HSE06_MHz": [11.1, 9.92, 9.01], "quadrupole_coupling_eQVzz/h_MHz": {"HSE06": -28.0, "DD-PBE0": -27.3, "r²SCAN": -24.6, "PBEsol": -21.9}, "η_in_HSE06": 0.58}], "agreement_between_methods": {"about": "Each is against HSE06. The overlap is 1 − Σ|s − s′|/Σ(|s| + |s′|) over all atoms, and is 1 where their spins are the same. The counts and the mean are over the shells above that have a principal value of 5 MHz or more in HSE06, and the mean is of the changes' sizes, in the principal value whose axis lies nearest to that of HSE06's largest. DD-PBE0 has nearly HSE06's share of exact exchange in this host, so their agreement is little test.", "DD-PBE0": {"overlap_of_the_atoms'_spins": 0.97, "shells_with_the_same_sign_of_a": "7 of 7", "same_strongest_shell": true, "mean_change_in_the_largest_principal_value_percent": 6}, "r²SCAN": {"overlap_of_the_atoms'_spins": 0.86, "shells_with_the_same_sign_of_a": "7 of 7", "same_strongest_shell": true, "mean_change_in_the_largest_principal_value_percent": 33}, "PBEsol": {"overlap_of_the_atoms'_spins": 0.67, "shells_with_the_same_sign_of_a": "7 of 7", "same_strongest_shell": true, "mean_change_in_the_largest_principal_value_percent": 36}}, "host_crystal": {"space_group": "P2_1/c", "primitive_cell_Å": ["5.1534 0.0000 -0.0098", "0.0000 5.2249 0.0000", "-0.8617 0.0000 5.2606"], "supercell_matrix": [[-1, -2, -1], [1, -2, 1], [-2, 1, 1]], "nearest_image_Å": 12.5}, "run_times": ["a rough start in PBEsol or PBEsol+U, an HSE06 relaxation, and the couplings in HSE06 and then in the three other methods, in VASP (144 atoms): 9,094 s on 16 vCPUs (Intel Xeon)."]}